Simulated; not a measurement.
{"formula": "SnP2", "space_group": "Cmmm", "property": "plasma frequency and Fermi velocity", "method": {"name": "r²SCAN", "program": "The DFT code and BoltzTraP2 26.3.1", "known_error": "In our tests on 28 metals, its plasma frequencies missed the measured ones by 13% in the median and were mostly too high, most of all in the magnets Fe and FeSn, at 1.7 and 2.6 times the measured."}, "notes": ["BoltzTraP2 interpolated the bands from 478 irreducible k-points. The sums over the Fermi surface are at 300 K, without spin–orbit coupling. The plasma frequency is Drude's, unscreened. All electrons are taken to have one mean free path λ, which isn't calculated. Correlations that make electrons heavier are left out."], "caution": "The crystal's structure or ground state is in some doubt; see the notes after the results.", "values": {"plasma_frequency_eV": 5.44, "rms_fermi_velocity_1e5_m_per_s": 8.64, "resistivity_times_mean_free_path_1e-16_ohm_m2": 15.3, "lowest_plasma_frequency_eV": 5.0, "highest_plasma_frequency_eV": 5.7, "resistivity_times_mean_free_path_along_best_axis_1e-16_ohm_m2": 13.6, "resistivity_times_mean_free_path_along_worst_axis_1e-16_ohm_m2": 18.2}, "structure": {"cell": {"a": 3.21, "b": 9.979, "c": 4.42}, "sites": [["Sn", "2a", 0, 0, 0], ["P", "4j", 0, 0.1781, 0.5]], "relaxed_in": "r²SCAN", "starting_structure": "a calculated one from the Alexandria database"}, "ground_state": {"method": "r²SCAN", "program": "dft", "energy_above_hull_meV_per_atom": 80, "magnetic_order": "none"}, "notes_on_the_results": {"notes": ["The plasma frequency is 5.70 eV along a, 5.58 along b and 5.00 along c, with a root mean square of 5.44. On their own k-mesh, these sums have 0.36 states per eV and atom at the Fermi level.", "The resistivity times λ is 13.6 × 10⁻¹⁶ Ω m² along a, 14.9 along b and 18.2 along c, with a harmonic mean of 15.3.", "The remaining notes are on the crystal's structure and ground state.", "The crystal lies 80 meV per atom above another structure of this formula, one built by analogy with a form of SiP₂, in space group Pa-3."]}, "run_times": {"this_property": ["r²SCAN single point with band energies, 3 runs (3 atoms, 576 k-points): from 14 s (bands at 320 k-points) to 26 s (bands at 478 k-points) on 4 vCPUs (Intel Xeon), summing to 61 s.", "BoltzTraP2, band interpolation and Boltzmann transport, 2 runs (3 atoms, 3 bands): 8 s (478 irreducible k-points) and 12 s (192 irreducible k-points) on 4 vCPUs (Intel Xeon).", "Together these used 5.4 vCPU-minutes."]}}